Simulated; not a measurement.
{"formula": "SrAs", "space_group": "P-62m", "property": "point defect", "of": {"defect": "P on As's site", "site": ["As", "2e", 0, 0, 0.298]}, "method": {"name": "HSE06 supercell at one k-point, with the atoms held where r²SCAN+rVV10 left them after a search in PBEsol, and corrected for its size", "program": "VASP 6.6.1, with our DFT code for the band gap and the permittivities, and pydefect 0.10.1 for the correction", "known_error": "This sort of defect wasn't checked systematically, but donors' levels deeper than 0.1 eV were 0.3 eV from measured ones on average, and anion vacancies' 0.5 eV."}, "notes": ["Charges from +2 to −2 were calculated, in a supercell of 48 atoms whose images lie 10.3 Å apart. There, at one mean-value k-point, away from Γ, VASP relaxed 16 defect structures with PBEsol, and then, with r²SCAN+rVV10, the best at each charge that the defect held. A relaxation stops, often at its first step in the second functional, once it is predicted to gain under 4 meV more in the first or 8 meV in the second, and that gain is counted. One that runs out of steps may have up to 50 meV left. The size correction (after Kumagai and Oba) uses a static permittivity of 9.4 to 15.6 by axis. Of two sites it is on the one that is lowest at a charge of 0, by 0.04 eV in PBEsol. Its other charges were started only there, and on another site its levels may differ.", "An electron that might trap itself beside it wasn't sought."], "caution": "Some of these results are doubtful; see the notes after them.", "values": {"stable_charges": null, "transition_levels": null}, "structure": {"cell": {"a": 8.268, "c": 6.188}, "sites": [["Sr", "3f", 0.3116, 0, 0], ["Sr", "3g", 0.646, 0, 0.5], ["As", "2e", 0, 0, 0.298], ["As", "4h", "1/3", "2/3", 0.2076]], "relaxed_in": "r²SCAN+rVV10", "starting_structure": "a calculated one from the Materials Project"}, "ground_state": {"method": "r²SCAN+rVV10", "program": "our DFT code", "energy_above_hull_meV_per_atom": 0, "magnetic_order": "none"}, "notes_on_the_results": {"notes": ["VASP then ran HSE06 on two of the defect's structures and on the perfect cell, with the atoms held. Those are the states that were stable in r²SCAN or might become so, and the hybrid hasn't tested any other charge. The valence-band top is the perfect cell's highest level, moved by r²SCAN's step from its k-point to the true top, and the gap of 0.7 eV is HSE06's by our DFT code.", "Its levels in HSE06 aren't settled, since not every run finished soundly.", "Counting from the valence-band top, the study from r²SCAN+rVV10's energies, in the same gap, has no level in the gap.", "These further numbers aren't settled. HSE06 has only a state at a charge of 0, and so no level.", "The remaining notes are on the crystal's structure and ground state.", "In r²SCAN+rVV10, a gap as narrow as this crystal's is often half the real one, or less."]}, "run_times": {"this_property": ["Our DFT code, r²SCAN single point, 2 runs (12 atoms): 14 s (36 k-points) and 22 s (150 k-points) on 4 vCPUs (AMD EPYC).", "Our DFT code, r²SCAN single point with band energies (12 atoms, 80 k-points, bands at 64 k-points): 15 s on 16 vCPUs (AMD EPYC).", "Our DFT code, r²SCAN single point with band energies, 3 runs (12 atoms, 80 k-points): from 16 s (bands at 6 k-points) to 21 s (bands at 12 k-points) on 4 vCPUs (AMD EPYC), summing to 54 s.", "Our DFT code, HSE06 single point with band energies (12 atoms, 80 k-points, bands at 1 k-point): 72 s on 16 vCPUs (AMD EPYC).", "Our DFT code, r²SCAN DFPT Γ-point phonons, permittivity and Born charges with their ground state (12 atoms, 80 k-points, 252-point k-mesh for the density and further k-points of its own for the field's response): 2.8 min on 16 vCPUs (AMD EPYC).", "pydefect, finite-size charge corrections, 23 runs: 2 to 4 s each on 4 vCPUs, summing to 58 s.", "Its runs, timed or not, include those on the perfect crystal, and the semilocal search for the defect's structures."]}}